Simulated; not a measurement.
{"formula": "PtAg4Zn5", "space_group": "P4/mmm", "property": "plasma frequency and Fermi velocity", "method": {"name": "r²SCAN", "program": "The DFT code and BoltzTraP2 26.3.1", "known_error": "In our tests on 28 metals, its plasma frequencies missed the measured ones by 13% in the median and were mostly too high, most of all in the magnets Fe and FeSn, at 1.7 and 2.6 times the measured."}, "notes": ["BoltzTraP2 interpolated the bands from 5957 irreducible k-points. The sums over the Fermi surface are at 300 K, without spin–orbit coupling. The plasma frequency is Drude's, unscreened. All electrons are taken to have one mean free path λ, which isn't calculated. Correlations that make electrons heavier are left out."], "values": {"plasma_frequency_eV": 7.99, "rms_fermi_velocity_1e5_m_per_s": 12.7, "resistivity_times_mean_free_path_1e-16_ohm_m2": 10.1, "lowest_plasma_frequency_eV": 7.76, "highest_plasma_frequency_eV": 8.43, "resistivity_times_mean_free_path_along_best_axis_1e-16_ohm_m2": 10.1, "resistivity_times_mean_free_path_along_worst_axis_1e-16_ohm_m2": 10.2}, "structure": {"cell": {"a": 2.891, "c": 18.267}, "sites": [["Pt", "1a", 0, 0, 0], ["Ag", "2g", 0, 0, 0.1961], ["Ag", "2g", 0, 0, 0.3988], ["Zn", "1d", 0.5, 0.5, 0.5], ["Zn", "2h", 0.5, 0.5, 0.0923], ["Zn", "2h", 0.5, 0.5, 0.2977]], "relaxed_in": "r²SCAN", "starting_structure": "a calculated one from the Alexandria database"}, "ground_state": {"method": "r²SCAN", "program": "dft", "energy_above_hull_meV_per_atom": 51, "magnetic_order": "none"}, "notes_on_the_results": {"notes": ["The plasma frequency is 7.76 eV in the ab plane and 8.43 along c, with a root mean square of 7.99. On their own k-mesh, these sums have 0.23 states per eV and atom at the Fermi level.", "The resistivity times λ is 10.2 × 10⁻¹⁶ Ω m² in the ab plane and 10.1 along c, with a harmonic mean of 10.1."]}, "run_times": {"this_property": ["r²SCAN single point with band energies (10 atoms, 392 k-points, bands at 70 k-points): 20 s on 4 vCPUs (AMD EPYC).", "r²SCAN single point with band energies, 22 runs (10 atoms, 392 k-points): from 9 s (bands at 161 k-points) to 28 s (bands at 662 k-points) on 16 vCPUs (AMD EPYC), summing to 7.6 min.", "BoltzTraP2, band interpolation and Boltzmann transport, 5 runs (10 atoms): from 18 s (11 bands, 161 irreducible k-points) to 52 s (11 bands, 2,208 irreducible k-points) on 4 vCPUs (AMD EPYC), summing to 2.2 min.", "BoltzTraP2, band interpolation and Boltzmann transport (10 atoms, 11 bands, 5,957 irreducible k-points): 6.2 min on 32 vCPUs (AMD EPYC).", "Together these used 5.5 vCPU-hours."]}}